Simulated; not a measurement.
{"formula": "Ca2MgAl", "space_group": "Fm-3m", "property": "electron–phonon coupling and superconductivity", "method": {"name": "An attempt at harmonic phonons and their coupling to the electrons by linear response in r²SCAN, without spin–orbit coupling", "program": "dft", "known_error": "In our tests, several metals that have been made had an imaginary phonon in PBEsol, and of the 48 that didn't, three had one in r²SCAN."}, "structure": {"cell": {"a": 7.632}, "sites": [["Ca", "8c", 0.25, 0.25, 0.25], ["Mg", "4a", 0, 0, 0], ["Al", "4b", 0.5, 0.5, 0.5]], "relaxed_in": "r²SCAN", "starting_structure": "a calculated one from the Alexandria database"}, "values": {"electron_phonon_coupling_lambda": null, "superconducting_temperature_K": null}, "ground_state": {"method": "r²SCAN", "program": "dft", "energy_above_hull_meV_per_atom": 35, "magnetic_order": "none"}, "notes_on_the_results": {"notes": ["No value is given. In r²SCAN it has an imaginary harmonic phonon, of 1.6i meV at q = (1, 0, 0) in the reciprocal axes of the cell that is given, which is small enough to be an error of the meshes or the functional. Over the two modes of that frequency, Mg has 47% of the atoms' mean square displacement, Al 30% and Ca 23%. Of the mean square motion between Mg and its nearest neighbours (Ca), 7% is along the bonds and the rest across them. There were 2 runs, in which the phonons' mesh, the k-points and the Fermi surface's mesh stood for supercells of the following widths. At 13, 40 and 106 Å, a calculated phonon was imaginary, at 1.0i meV. At 13, 53 and 106 Å, a calculated phonon was imaginary, at 1.6i meV."]}, "run_times": {"this_property": ["r²SCAN single point (4 atoms, 5×5×5 k-mesh): 3 s on 4 vCPUs (Intel Xeon).", "r²SCAN relaxation, 2 runs (4 atoms, 2 steps): 6 s (7×7×7 k-mesh) and 9 s (2,000 k-points) on 4 vCPUs (Intel Xeon).", "r²SCAN DFPT electron–phonon coupling with its ground state, Boltzmann resistivity and Eliashberg equations, completed despite an imaginary phonon, 2 runs (4 atoms, 16-point q-mesh, 8,192-point fine k- and q-mesh): 6.3 min (432 k-points) and 7.4 min (1,024 k-points) on 16 vCPUs (Intel Xeon).", "Together these used 3.7 vCPU-hours."]}}